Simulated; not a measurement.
{"formula": "RbH3P2O6", "space_group": "P-1", "property": "spin–orbit splittings at the band edges", "method": {"name": "r²SCAN with spin–orbit coupling", "program": "dft", "known_error": "In our tests on 11 semiconductors with no atom heavier than tellurium, r²SCAN's split-off energies were typically 5% under the measured ones (in Carrier and Wei, arXiv:cond-mat/0403409), while its gaps are usually too narrow, and its spin splittings have had only one test against measurement (Sakano et al., arXiv:1205.3005)."}, "notes": ["The bands, and so the gap, were made self-consistent with spin–orbit coupling, with no atom moved.", "The crystal has an inversion, which with time reversal keeps every level twofold, so no band's spins are split.", "Coordinates of k are in the reciprocal axes of the conventional cell.", "The remaining notes are on the crystal's structure and ground state.", "The gap in r²SCAN is typically 20 to 30% too narrow, by our tests."], "structure": {"cell": {"a": 7.286, "b": 7.375, "c": 7.625, "alpha": 89.74, "beta": 64.16, "gamma": 62.88}, "sites": [["Rb", "2i", 0.0365, 0.3159, 0.2742], ["H", "2i", 0.1001, 0.8056, 0.2789], ["H", "2i", 0.3427, 0.2298, 0.8391], ["H", "2i", 0.4518, 0.7066, 0.6674], ["P", "2i", 0.3337, 0.0333, 0.63], ["P", "2i", 0.4657, 0.5672, 0.1461], ["O", "2i", 0.1326, 0.205, 0.6125], ["O", "2i", 0.2566, 0.8011, 0.2109], ["O", "2i", 0.3159, 0.4305, 0.8844], ["O", "2i", 0.3261, 0.8268, 0.6334], ["O", "2i", 0.3502, 0.0856, 0.8185], ["O", "2i", 0.3835, 0.447, 0.2943]], "relaxed_in": "r²SCAN", "starting_structure": "a calculated one from the Materials Project"}, "values": {"r²SCAN_gap_without_the_coupling_eV": 6.42, "r²SCAN_gap_with_the_coupling_eV": 6.42, "valence_top_at": "zone-boundary point k = (0, 0, 0.5)", "conduction_bottom_at": "Γ", "valence_spin_splitting_meV": 0, "valence_spin_splitting_coefficient_α_eV_Å": 0, "conduction_spin_splitting_meV": 0, "conduction_spin_splitting_coefficient_α_eV_Å": 0}, "ground_state": {"method": "r²SCAN", "program": "dft", "energy_above_hull_meV_per_atom": 42, "magnetic_order": "none"}, "notes_on_the_results": {"notes": ["Without the coupling, neither edge is a threefold level that lies clear of the other bands, so no split-off energy is given."]}, "run_times": {"this_property": ["r²SCAN+SOC single point with band energies (24 atoms, 36 k-points, with a search for the band edges over many further k-points): 19 s on 16 vCPUs (AMD EPYC)."]}}